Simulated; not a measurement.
{"formula": "CaLa4Y3Te8", "space_group": "R-3m", "property": "Bader charges", "method": {"name": "r²SCAN+rVV10, with Bader's analysis of the density", "program": "our DFT code", "known_error": "In our tests on over 100 crystals, our DFT code's and VASP's mean charges of an element differed by 0.01 e in the median, and by about 0.3 e at most, in perchlorates, where our DFT code's match a calculation with all the electrons."}, "notes": ["A Bader charge is not an oxidation state: in a salt it's usually smaller, and in an alloy it also counts how the atoms share the space.", "Our own script averages the atoms' charges, and gives any maximum of the density on a bond between two like atoms of a non-metal or metalloid to those atoms.", "Electrons between the atoms, as in an electride, count as an atom's unless the density has a maximum there.", "The values leave out spin–orbit coupling."], "values": {"mean_charges_e": {"Ca": 1.4, "La": 1.45, "Y": 1.68, "Te": -1.53}, "mean_basin_volumes_Å3": {"Ca": 14.2, "La": 25.0, "Y": 17.4, "Te": 42.3}}, "structure": {"cell": {"a": 8.887, "c": 22.134}, "sites": [["Ca", "3a", 0, 0, 0], ["La", "3b", 0, 0, 0.5], ["La", "9d", 0.5, 0, 0.5], ["Y", "9e", 0.5, 0, 0], ["Te", "6c", 0, 0, 0.2557], ["Te", "18h", 0.1661, 0.8339, 0.5889]], "relaxed_in": "r²SCAN+rVV10", "starting_structure": "a calculated one from the Alexandria database"}, "ground_state": {"method": "r²SCAN+rVV10", "program": "our DFT code", "energy_above_hull_meV_per_atom": 20, "magnetic_order": "none"}, "run_times": {"this_property": ["Our DFT code, r²SCAN+rVV10 single point with Bader charges (16 atoms, 432 k-points): 18 s on 16 vCPUs (AMD EPYC)."]}}